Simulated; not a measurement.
{"material": "amorphous SiO₂/largely crystalline HfO₂ with an oxide layer of Tl, at 3.6×10¹⁴ cations/cm²", "family": "thinner and thicker dipole layers between amorphous silica and largely crystalline hafnia", "design": {"dopant": "Tl", "codopant": null, "share": 50, "cations": 4}, "added_cations_1e14_per_cm2": {"Tl": 3.63}, "method": "Learned potentials made this structure. NEP89 quenched the two films, and PET-MAD relaxed them, and then, with every mass set to 25 u, melted the middle of the stack at 5000 K, held it at 3200 K for 4.5 ps, cooled it to 1400 K in 9 ps and then to 100 K, and relaxed it. r²SCAN at 500 eV (PAW, Γ point, dipole correction) then relaxed it for up to 12 steps, towards 0.12 eV/Å. Atoms tagged 0 stayed where the potentials put them, and those tagged 2 moved as one body. The undoped stacks' and crystalline oxides' values were calculated beforehand in the DFT code, with the same PAW files. A threshold shift is the vacuum step of a blank, which is the same stack with a layer of HfO₂, less this stack's. The blank's layer has as many cations as this one. What HSE06 adds to the blank is taken from a blank with eight. No cell was tested for whether bonds still join the silica to the hafnia.", "check_against_measurements": "At this dose the method failed its check. With La, Al and Y, mean shifts from the blank were 0.165 V off, where predicting no shift gives 0.166, though the three came out in the measured order. From the stack with no layer, which wasn't the check's zero, they were 0.05 V off. The measured values were interpolated or scaled from other doses, and the other elements and quantities are unchecked at this one. No measured shift was compared for Tl.", "limits": "There is no silicon channel, gate metal or fixed charge, and the layer was put at the interface by hand. The potentials have no explicit long-range electrostatics. PET-MAD's energies favour large dipoles more than r²SCAN's do, so it probably exaggerates differences between layers. The slab's free faces can set its gap. The melt's height is fixed by an assumed volume for each oxide, which the added thickness mostly repeats.", "note": "This is one small glass. Its step scatters from glass to glass by 0.6 to 1.2 V, depending on the layer, so only the mean of many is a prediction. A state's shares are as the DFT code divides it among the atoms, and another division would give other shares.", "zero_of_the_shifts": "The blank only adds HfO₂ to HfO₂, which should shift nothing, yet its vacuum step lies 0.21 ± 0.05 V from that of the stack with no layer, for an unknown cause. So the zero of these shifts is unsure by about that much, and those from the blank were mostly more negative than the measured ones.", "threshold_shift_of_all_cells_V": {"mean": -0.675, "standard_error": 0.078, "cells": 127, "mean_from_the_stack_with_no_layer": -0.463}, "r2SCAN": {"vacuum_step_hafnia_less_silica_eV": -0.411, "slab_gap_eV": 3.689, "highest_filled_state_shares": {"O": 0.75, "Si": 0.0, "Hf": 0.06, "Tl": 0.2}, "lowest_empty_state_shares": {"O": 0.39, "Si": 0.0, "Hf": 0.3, "Tl": 0.31}, "threshold_shift_V": -0.918, "largest_force_left_eV_per_angstrom": 0.096, "dopants": {"Tl": {"effective_coordination_number": 5.0, "oxygen_bond_angstrom": 2.803, "share_of_its_oxygens_on_Si": 0.28, "share_of_its_oxygens_on_Hf": 0.83}}, "Si_O_Si_bridges": 46, "oxygens_on_one_Si": 4, "O_O_bonds": 0}, "structure_from_the_learned_potentials": {"cell_angstrom": [10.5, 10.5, 28.0], "elements": "O Si O O Si O O O Si O O O Si Si O O Si O O Si Si Si O O O O O O O Si Si O O Si O Si Si O Si O O O O O O O Si O O Si O Si O Si O Si O O O Si O O O Si O O Si Si O O O O O O Hf O O Hf O Hf O Hf O O Hf O O O O O O Hf O O Hf Hf O O Hf O Hf O O O O O O Hf Hf Hf O Hf O Hf Hf O Hf O O O O Hf O O O Hf Hf O O Hf O O O Hf O O Hf O O O Hf O O O Tl O Tl Tl Tl O", "tags": "111010011110011110000000011011011100110100001000111110100110100100001011222122221211212122112121111122112111112221121122112212211222121112221221111111", "positions_angstrom": [[1.567, 9.539, 11.27], [0.213, 10.393, 11.13], [5.964, 6.165, 9.232], [5.727, 4.44, 7.419], [4.28, 8.263, 11.694], [9.86, 3.636, 6.019], [4.069, 10.345, 7.758], [7.707, 7.886, 10.644], [1.009, 1.88, 12.814], [6.906, 3.916, 9.829], [5.693, 7.842, 12.391], [3.89, 1.062, 5.415], [5.192, 7.603, 6.203], [6.258, 1.058, 10.999], [1.018, 3.058, 11.75], [3.182, 5.815, 9.308], [1.56, 6.067, 9.4], [2.062, 2.992, 5.768], [9.553, 6.292, 6.177], [6.739, 4.906, 8.576], [4.602, 10.347, 6.212], [10.162, 10.208, 6.645], [0.714, 2.523, 7.955], [4.682, 3.587, 5.331], [3.867, 2.398, 7.674], [8.029, 8.512, 13.338], [2.53, 1.291, 12.68], [0.279, 1.008, 5.848], [8.976, 2.367, 9.288], [8.545, 8.684, 9.493], [3.622, 2.554, 6.054], [1.197, 7.239, 10.45], [4.985, 1.634, 11.882], [7.127, 8.592, 12.002], [6.201, 0.14, 6.38], [4.479, 6.776, 9.047], [1.482, 8.006, 11.849], [0.67, 1.132, 10.214], [4.22, 1.172, 8.7], [3.249, 1.093, 10.007], [7.399, 4.626, 5.443], [4.439, 8.884, 5.505], [8.222, 4.952, 7.89], [5.248, 6.187, 5.408], [5.718, 1.162, 9.44], [1.017, 6.368, 7.884], [5.783, 4.693, 5.826], [9.318, 7.638, 8.513], [0.38, 8.096, 12.978], [0.199, 4.417, 11.536], [4.074, 9.829, 11.939], [3.586, 0.809, 11.574], [10.411, 0.704, 12.506], [8.778, 4.847, 6.343], [6.728, 10.099, 11.503], [7.301, 9.563, 6.882], [8.658, 9.953, 6.104], [0.767, 4.835, 10.064], [2.984, 7.534, 12.351], [10.303, 7.266, 7.268], [7.49, 2.018, 11.383], [10.142, 0.188, 8.199], [4.367, 7.405, 7.573], [8.175, 3.14, 10.456], [7.586, 9.566, 8.485], [0.325, 8.695, 6.614], [10.347, 1.604, 8.966], [0.586, 2.57, 6.34], [9.105, 4.112, 11.325], [6.732, 8.081, 6.48], [9.478, 9.601, 10.481], [4.365, 7.985, 10.114], [8.652, 9.382, 20.655], [5.153, 6.659, 20.854], [1.654, 8.133, 22.24], [7.191, 3.144, 17.76], [3.395, 1.737, 22.664], [10.399, 0.296, 21.134], [5.146, 4.129, 20.657], [10.4, 5.545, 21.141], [8.215, 2.159, 15.001], [5.155, 8.132, 22.244], [3.494, 5.837, 19.039], [0.767, 2.478, 14.274], [6.901, 0.295, 21.141], [8.632, 8.625, 16.477], [6.898, 1.734, 22.669], [0.138, 3.835, 16.296], [10.403, 9.428, 22.607], [1.651, 6.658, 20.852], [10.262, 2.796, 18.811], [10.044, 1.566, 15.676], [1.649, 1.409, 20.848], [1.178, 8.652, 17.669], [8.647, 2.881, 22.245], [1.161, 3.923, 18.038], [2.979, 3.295, 17.505], [6.609, 8.431, 18.324], [8.464, 2.177, 18.872], [2.909, 4.673, 14.55], [1.647, 2.88, 22.241], [6.906, 9.428, 22.617], [0.416, 5.257, 12.877], [6.869, 5.702, 19.101], [3.402, 6.989, 22.664], [10.432, 6.705, 15.256], [3.392, 0.331, 18.982], [5.322, 6.707, 18.528], [0.924, 5.059, 14.844], [3.91, 4.495, 16.256], [10.399, 1.734, 22.665], [3.4, 5.545, 21.139], [8.652, 6.659, 20.853], [1.949, 6.94, 18.295], [1.487, 10.414, 18.386], [8.65, 1.412, 20.851], [9.682, 8.439, 14.597], [3.948, 8.299, 18.109], [3.405, 9.431, 22.615], [10.404, 6.986, 22.668], [10.298, 10.255, 15.023], [8.416, 9.534, 18.193], [5.158, 9.379, 20.659], [5.151, 1.408, 20.855], [8.596, 0.916, 17.221], [8.654, 8.132, 22.241], [6.9, 5.544, 21.142], [1.131, 1.206, 16.987], [0.426, 5.696, 18.846], [3.4, 0.295, 21.138], [6.89, 4.177, 22.618], [1.657, 9.38, 20.654], [2.062, 5.701, 16.752], [5.147, 2.883, 22.243], [7.023, 0.41, 19.067], [10.108, 0.049, 19.071], [5.13, 9.909, 18.436], [8.641, 4.131, 20.66], [6.904, 6.985, 22.669], [1.647, 4.13, 20.658], [6.708, 2.024, 16.215], [10.392, 4.177, 22.614], [3.396, 4.18, 22.615], [5.183, 5.964, 16.7], [4.987, 4.175, 12.927], [5.232, 3.152, 15.47], [8.442, 5.651, 17.184], [3.234, 1.082, 15.473], [6.035, 8.294, 15.359], [5.622, 0.342, 16.711]]}, "structure_after_r2SCAN": {"cell_angstrom": [10.5, 10.5, 28.0], "elements": "O Si O O Si O O O Si O O O Si Si O O Si O O Si Si Si O O O O O O O Si Si O O Si O Si Si O Si O O O O O O O Si O O Si O Si O Si O Si O O O Si O O O Si O O Si Si O O O O O O Hf O O Hf O Hf O Hf O O Hf O O O O O O Hf O O Hf Hf O O Hf O Hf O O O O O O Hf Hf Hf O Hf O Hf Hf O Hf O O O O Hf O O O Hf Hf O O Hf O O O Hf O O Hf O O O Hf O O O Tl O Tl Tl Tl O", "tags": "111010011110011110000000011011011100110100001000111110100110100100001011222122221211212122112121111122112111112221121122112212211222121112221221111111", "positions_angstrom": [[1.537, 9.502, 11.268], [0.198, 10.37, 11.117], [5.965, 6.166, 9.229], [5.727, 4.44, 7.419], [4.23, 8.258, 11.681], [9.86, 3.636, 6.019], [4.069, 10.345, 7.758], [7.681, 7.867, 10.622], [0.949, 1.858, 12.818], [6.877, 3.884, 9.8], [5.644, 7.816, 12.35], [3.89, 1.062, 5.415], [5.192, 7.603, 6.203], [6.236, 1.048, 10.998], [0.924, 3.034, 11.754], [3.18, 5.812, 9.308], [1.554, 6.055, 9.404], [2.062, 2.992, 5.768], [9.553, 6.292, 6.177], [6.739, 4.906, 8.576], [4.602, 10.347, 6.212], [10.162, 10.208, 6.645], [0.714, 2.523, 7.955], [4.682, 3.587, 5.331], [3.867, 2.398, 7.674], [7.966, 8.474, 13.304], [2.489, 1.311, 12.664], [0.279, 1.008, 5.848], [8.974, 2.362, 9.28], [8.531, 8.672, 9.491], [3.622, 2.554, 6.054], [1.159, 7.214, 10.453], [4.966, 1.613, 11.88], [7.073, 8.565, 11.971], [6.201, 0.14, 6.38], [4.479, 6.776, 9.047], [1.434, 7.975, 11.862], [0.67, 1.109, 10.206], [4.22, 1.172, 8.7], [3.244, 1.082, 10.002], [7.399, 4.626, 5.443], [4.439, 8.884, 5.505], [8.222, 4.952, 7.89], [5.248, 6.187, 5.408], [5.712, 1.167, 9.432], [1.017, 6.368, 7.884], [5.783, 4.693, 5.826], [9.318, 7.638, 8.513], [0.343, 8.072, 13.001], [0.153, 4.416, 11.518], [4.019, 9.818, 11.955], [3.562, 0.806, 11.578], [10.38, 0.665, 12.491], [8.778, 4.847, 6.343], [6.686, 10.075, 11.478], [7.301, 9.563, 6.882], [8.658, 9.953, 6.104], [0.776, 4.806, 10.056], [2.948, 7.506, 12.338], [10.303, 7.266, 7.268], [7.487, 1.989, 11.365], [10.142, 0.188, 8.199], [4.367, 7.405, 7.573], [8.147, 3.124, 10.441], [7.586, 9.566, 8.485], [0.325, 8.695, 6.614], [10.347, 1.604, 8.966], [0.586, 2.57, 6.34], [9.059, 4.139, 11.277], [6.732, 8.081, 6.48], [9.458, 9.589, 10.471], [4.335, 7.996, 10.097], [8.385, 9.267, 20.618], [4.886, 6.545, 20.818], [1.387, 8.019, 22.203], [6.988, 3.059, 17.707], [3.128, 1.623, 22.627], [10.133, 0.182, 21.097], [4.879, 4.015, 20.621], [10.133, 5.431, 21.104], [8.014, 2.1, 14.944], [4.888, 8.018, 22.208], [3.235, 5.743, 18.998], [0.636, 2.428, 14.276], [6.634, 0.181, 21.104], [8.421, 8.565, 16.415], [6.632, 1.62, 22.632], [-0.097, 3.746, 16.283], [10.136, 9.314, 22.57], [1.384, 6.544, 20.816], [10.029, 2.688, 18.793], [9.834, 1.517, 15.647], [1.383, 1.295, 20.811], [0.936, 8.568, 17.615], [8.38, 2.767, 22.208], [0.93, 3.824, 18.039], [2.75, 3.195, 17.492], [6.353, 8.352, 18.263], [8.233, 2.085, 18.851], [2.732, 4.594, 14.554], [1.38, 2.766, 22.205], [6.639, 9.314, 22.581], [0.36, 5.256, 12.854], [6.622, 5.624, 19.062], [3.136, 6.874, 22.627], [10.251, 6.627, 15.243], [3.135, 0.236, 18.946], [5.076, 6.635, 18.514], [0.743, 4.983, 14.863], [3.71, 4.4, 16.274], [10.132, 1.62, 22.628], [3.134, 5.431, 21.102], [8.385, 6.545, 20.816], [1.7, 6.852, 18.251], [1.225, 10.317, 18.367], [8.383, 1.298, 20.815], [9.562, 8.384, 14.59], [3.691, 8.217, 18.073], [3.138, 9.317, 22.579], [10.137, 6.872, 22.632], [10.13, 10.217, 14.997], [8.16, 9.458, 18.139], [4.891, 9.265, 20.622], [4.884, 1.294, 20.818], [8.356, 0.839, 17.169], [8.387, 8.018, 22.205], [6.633, 5.43, 21.106], [0.886, 1.126, 16.991], [0.174, 5.604, 18.799], [3.133, 0.181, 21.101], [6.624, 4.063, 22.582], [1.39, 9.266, 20.618], [1.843, 5.597, 16.721], [4.88, 2.769, 22.207], [6.763, 0.318, 19.026], [9.834, -0.047, 19.029], [4.87, 9.832, 18.395], [8.374, 4.017, 20.624], [6.638, 6.871, 22.633], [1.38, 4.016, 20.622], [6.514, 1.932, 16.166], [10.126, 4.063, 22.578], [3.129, 4.066, 22.579], [4.974, 5.877, 16.691], [4.576, 4.208, 12.905], [5.018, 3.062, 15.452], [8.122, 5.508, 17.086], [3.024, 1.009, 15.512], [5.913, 8.22, 15.359], [5.404, 0.254, 16.668]]}, "run_times": ["melt and quench of 2 cells with the learned potential PET-MAD, 64 runs (150 atoms): 1,851 to 4,333 s each on 4 vCPUs (AMD EPYC, Intel Xeon).", "r²SCAN relaxation, 127 runs (150 atoms): 107 to 1,980 s each on 16 vCPUs (AMD EPYC, Intel Xeon).", "HSE06 single point, 4 runs (150 atoms): 478 to 861 s each on 16 vCPUs (AMD EPYC, Intel Xeon)."]}